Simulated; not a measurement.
{"material": "amorphous Ge₀.₇Al₀.₃O₁.₈₅ on 4H-SiC", "family": "amorphous insulators on GaN and silicon carbide", "design": {"channel": "4H-SiC", "host": "Ge", "guest": "Al", "share": 0.3, "nitrogen": 0}, "what": "one periodic stack of amorphous Ge₀.₇Al₀.₃O₁.₈₅ and 4H-SiC(0001), with two interfaces", "formula": "Al12C120Ge28H24O86Si120", "method": "Quenched from the melt with the learned potential PET-MAD, and partly relaxed in r²SCAN with the channel's inner planes held. The barriers use this stack's line-up, HSE06 edges for the channel, and dielectric-dependent PBE0 edges for the vibrating glass. The channel is two mirrored halves, whose backs are capped with hydrogen and face each other across a gap.", "check_against_measurements": {"summary": "Barriers for holes were compared with 18 photoemission values from three groups, mostly of simple oxides on GaN. A change of insulator within one group's values was 0.63 eV off, against 1.03 eV for predicting no change, but among the metal oxides alone it was hardly better than predicting no change. Barriers for electrons failed the same check (1.6 eV off, no better than no change), and oxynitrides, the interface's own dipole and the other properties are unchecked.", "properties": {"barrier for holes": {"bar": "missed, with an error in a change of 0.63 eV, where 0.5 was allowed and predicting no change gives 1.03", "least_change_taken_as_resolved": "0.65 eV"}}, "failed": {"barrier for electrons": "an error in a change of 1.63 eV, against a bar of 0.50 and 1.60 for predicting no change"}}, "known_limit": "Against 12 measured cases on GaN and SiC, ten of this method's conduction edges were within about 0.8 eV, as often high as low. MgO's was about 3 eV too low, and that of an oxide of Al and Ti 1.5 eV too high. So a change in the barrier for electrons between insulators was no better than predicting none.", "caveats": ["By our own rule, a cell is partly crystallised if its cations' strongest Bragg peak is over half a perfect crystal's. Glassy ones have 0.15 to 0.4 of it, and some lie between.", "The hybrid's gaps of these glasses can miss those of real films by about 2 eV either way. Silica's is 9.9 eV against a measured 8.9 (Afanas'ev and Stesmans, 2000), and MgO's barriers on GaN are 2.3 eV for holes and 0.1 for electrons, against a measured 1.2 and 2.8 (Supardan and colleagues, 2019)."], "quench_ps": 13.8, "partly_crystallised": false, "strongest_bragg_peak_of_the_cations": 0.164, "barriers_ev": {"electrons": 0.02, "holes": 3.601}, "r2scan_gap_at_one_k_point_ev": 2.199, "largest_force_left_ev_angstrom": 0.103, "structure_from_learned_potential": {"lattice_angstrom": [[9.228, 5.328, 0.0], [-9.228, 5.328, 0.0], [0.0, 0.0, 47.524]], "sites_fractional": [["Si", 0.0053, 0.5064, 0.5772], ["Si", 0.1657, 0.8328, 0.5753], ["Si", 0.0057, 0.0035, 0.5774], ["Si", 0.172, 0.3403, 0.5773], ["Si", 0.34, 0.6687, 0.5751], ["Si", 0.3365, 0.1707, 0.576], ["Si", 0.5006, 0.4982, 0.5772], ["Si", 0.6729, 0.8379, 0.5763], ["Si", 0.4986, 0.9963, 0.5778], ["Si", 0.6642, 0.3301, 0.5768], ["Si", 0.8333, 0.6674, 0.5754], ["Si", 0.8369, 0.1727, 0.5774], ["C", 0.171, 0.6689, 0.5629], ["C", 0.3344, 0.0012, 0.564], ["C", 0.1697, 0.1711, 0.5637], ["C", 0.3369, 0.5017, 0.563], ["C", 0.5049, 0.8362, 0.563], ["C", 0.5013, 0.334, 0.5624], ["C", 0.6665, 0.6676, 0.5636], ["C", 0.8392, 0.0055, 0.5642], ["C", 0.6661, 0.1639, 0.5642], ["C", 0.8345, 0.4993, 0.564], ["C", 0.0003, 0.8349, 0.5628], ["C", 0.0035, 0.3382, 0.5642], ["Si", 0.1671, 0.6666, 0.5234], ["Si", 0.3339, 0.0005, 0.5239], ["Si", 0.1671, 0.1677, 0.5239], ["Si", 0.3339, 0.4998, 0.5236], ["Si", 0.501, 0.8342, 0.5236], ["Si", 0.5, 0.3334, 0.5235], ["Si", 0.6661, 0.6665, 0.5238], ["Si", 0.8345, 0.0012, 0.5241], ["Si", 0.6662, 0.1657, 0.5242], ["Si", 0.8334, 0.4995, 0.524], ["Si", 0.9999, 0.8338, 0.5235], ["Si", 0.0006, 0.3342, 0.5241], ["C", 0.1667, 0.5, 0.5105], ["C", 0.3333, 0.8333, 0.5105], ["C", 0.1667, 1.0, 0.5105], ["C", 0.3333, 0.3333, 0.5105], ["C", 0.5, 0.6667, 0.5105], ["C", 0.5, 0.1667, 0.5105], ["C", 0.6667, 0.5, 0.5105], ["C", 0.8333, 0.8333, 0.5105], ["C", 0.6667, 1.0, 0.5105], ["C", 0.8333, 0.3333, 0.5105], ["C", 0.0, 0.6667, 0.5105], ["C", 0.0, 0.1667, 0.5105], ["Si", 0.1667, 0.5, 0.4707], ["Si", 0.3333, 0.8333, 0.4707], ["Si", 0.1667, 1.0, 0.4707], ["Si", 0.3333, 0.3333, 0.4707], ["Si", 0.5, 0.6667, 0.4707], ["Si", 0.5, 0.1667, 0.4707], ["Si", 0.6667, 0.5, 0.4707], ["Si", 0.8333, 0.8333, 0.4707], ["Si", 0.6667, 1.0, 0.4707], ["Si", 0.8333, 0.3333, 0.4707], ["Si", 0.0, 0.6667, 0.4707], ["Si", 0.0, 0.1667, 0.4707], ["C", 0.1667, 0.6667, 0.4574], ["C", 0.3333, 0.0, 0.4574], ["C", 0.1667, 0.1667, 0.4574], ["C", 0.3333, 0.5, 0.4574], ["C", 0.5, 0.8333, 0.4574], ["C", 0.5, 0.3333, 0.4574], ["C", 0.6667, 0.6667, 0.4574], ["C", 0.8333, 0.0, 0.4574], ["C", 0.6667, 0.1667, 0.4574], ["C", 0.8333, 0.5, 0.4574], ["C", 0.0, 0.8333, 0.4574], ["C", 0.0, 0.3333, 0.4574], ["Si", 0.1667, 0.6667, 0.4177], ["Si", 0.3333, 0.0, 0.4177], ["Si", 0.1667, 0.1667, 0.4177], ["Si", 0.3333, 0.5, 0.4177], ["Si", 0.5, 0.8333, 0.4177], ["Si", 0.5, 0.3333, 0.4177], ["Si", 0.6667, 0.6667, 0.4177], ["Si", 0.8333, 0.0, 0.4177], ["Si", 0.6667, 0.1667, 0.4177], ["Si", 0.8333, 0.5, 0.4177], ["Si", 0.0, 0.8333, 0.4177], ["Si", 0.0, 0.3333, 0.4177], ["C", 1.0, 0.5, 0.4046], ["C", 0.1667, 0.8333, 0.4046], ["C", 0.0, 0.0, 0.4046], ["C", 0.1667, 0.3333, 0.4046], ["C", 0.3333, 0.6667, 0.4046], ["C", 0.3333, 0.1667, 0.4046], ["C", 0.5, 0.5, 0.4046], ["C", 0.6667, 0.8333, 0.4046], ["C", 0.5, 1.0, 0.4046], ["C", 0.6667, 0.3333, 0.4046], ["C", 0.8333, 0.6667, 0.4046], ["C", 0.8333, 0.1667, 0.4046], ["Si", 1.0, 0.5, 0.3647], ["Si", 0.1667, 0.8333, 0.3647], ["Si", 0.0, 0.0, 0.3647], ["Si", 0.1667, 0.3333, 0.3647], ["Si", 0.3333, 0.6667, 0.3647], ["Si", 0.3333, 0.1667, 0.3647], ["Si", 0.5, 0.5, 0.3647], ["Si", 0.6667, 0.8333, 0.3647], ["Si", 0.5, 1.0, 0.3647], ["Si", 0.6667, 0.3333, 0.3647], ["Si", 0.8333, 0.6667, 0.3647], ["Si", 0.8333, 0.1667, 0.3647], ["C", 0.1667, 0.6667, 0.3514], ["C", 0.3333, 0.0, 0.3514], ["C", 0.1667, 0.1667, 0.3514], ["C", 0.3333, 0.5, 0.3514], ["C", 0.5, 0.8333, 0.3514], ["C", 0.5, 0.3333, 0.3514], ["C", 0.6667, 0.6667, 0.3514], ["C", 0.8333, 0.0, 0.3514], ["C", 0.6667, 0.1667, 0.3514], ["C", 0.8333, 0.5, 0.3514], ["C", 0.0, 0.8333, 0.3514], ["C", 0.0, 0.3333, 0.3514], ["H", 0.1667, 0.6667, 0.3289], ["H", 0.3333, 0.0, 0.3289], ["H", 0.1667, 0.1667, 0.3289], ["H", 0.3333, 0.5, 0.3289], ["H", 0.5, 0.8333, 0.3289], ["H", 0.5, 0.3333, 0.3289], ["H", 0.6667, 0.6667, 0.3289], ["H", 0.8333, 0.0, 0.3289], ["H", 0.6667, 0.1667, 0.3289], ["H", 0.8333, 0.5, 0.3289], ["H", 0.0, 0.8333, 0.3289], ["H", 0.0, 0.3333, 0.3289], ["Si", 0.9965, 0.4992, 0.9993], ["Si", 0.1634, 0.8335, 0.9967], ["Si", 0.9954, 0.0015, 0.0003], ["Si", 0.161, 0.3305, 0.0011], ["Si", 0.3301, 0.6621, 0.0004], ["Si", 0.3274, 0.1679, 0.9988], ["Si", 0.5003, 0.5017, 0.0014], ["Si", 0.6685, 0.8339, 0.0017], ["Si", 0.4969, 0.997, 0.9993], ["Si", 0.6634, 0.3342, 0.0], ["Si", 0.8321, 0.6673, 0.0013], ["Si", 0.8261, 0.1668, 0.9986], ["C", 0.1643, 0.6672, 0.0119], ["C", 0.3299, 0.0005, 0.0111], ["C", 0.1637, 0.1659, 0.0137], ["C", 0.3305, 0.497, 0.0135], ["C", 0.4972, 0.8309, 0.0139], ["C", 0.4961, 0.3319, 0.0131], ["C", 0.6663, 0.6667, 0.0147], ["C", 0.8313, 0.0037, 0.0136], ["C", 0.6616, 0.1666, 0.0126], ["C", 0.8311, 0.4992, 0.0136], ["C", 0.9993, 0.8346, 0.0125], ["C", 0.9949, 0.332, 0.0128], ["Si", 0.1662, 0.6673, 0.0522], ["Si", 0.3324, 0.9999, 0.0519], ["Si", 0.1664, 0.1664, 0.0531], ["Si", 0.333, 0.4997, 0.0532], ["Si", 0.4993, 0.833, 0.0531], ["Si", 0.4991, 0.3325, 0.0529], ["Si", 0.6667, 0.6667, 0.0536], ["Si", 0.8332, 0.0013, 0.053], ["Si", 0.6658, 0.1666, 0.0526], ["Si", 0.8331, 0.4997, 0.053], ["Si", 0.0004, 0.8336, 0.0525], ["Si", 0.9987, 0.3329, 0.0527], ["C", 0.1667, 0.5, 0.0661], ["C", 0.3333, 0.8333, 0.0661], ["C", 0.1667, 1.0, 0.0661], ["C", 0.3333, 0.3333, 0.0661], ["C", 0.5, 0.6667, 0.0661], ["C", 0.5, 0.1667, 0.0661], ["C", 0.6667, 0.5, 0.0661], ["C", 0.8333, 0.8333, 0.0661], ["C", 0.6667, 1.0, 0.0661], ["C", 0.8333, 0.3333, 0.0661], ["C", 0.0, 0.6667, 0.0661], ["C", 0.0, 0.1667, 0.0661], ["Si", 0.1667, 0.5, 0.106], ["Si", 0.3333, 0.8333, 0.106], ["Si", 0.1667, 1.0, 0.106], ["Si", 0.3333, 0.3333, 0.106], ["Si", 0.5, 0.6667, 0.106], ["Si", 0.5, 0.1667, 0.106], ["Si", 0.6667, 0.5, 0.106], ["Si", 0.8333, 0.8333, 0.106], ["Si", 0.6667, 1.0, 0.106], ["Si", 0.8333, 0.3333, 0.106], ["Si", 0.0, 0.6667, 0.106], ["Si", 0.0, 0.1667, 0.106], ["C", 0.1667, 0.6667, 0.1192], ["C", 0.3333, 0.0, 0.1192], ["C", 0.1667, 0.1667, 0.1192], ["C", 0.3333, 0.5, 0.1192], ["C", 0.5, 0.8333, 0.1192], ["C", 0.5, 0.3333, 0.1192], ["C", 0.6667, 0.6667, 0.1192], ["C", 0.8333, 0.0, 0.1192], ["C", 0.6667, 0.1667, 0.1192], ["C", 0.8333, 0.5, 0.1192], ["C", 0.0, 0.8333, 0.1192], ["C", 0.0, 0.3333, 0.1192], ["Si", 0.1667, 0.6667, 0.159], ["Si", 0.3333, 0.0, 0.159], ["Si", 0.1667, 0.1667, 0.159], ["Si", 0.3333, 0.5, 0.159], ["Si", 0.5, 0.8333, 0.159], ["Si", 0.5, 0.3333, 0.159], ["Si", 0.6667, 0.6667, 0.159], ["Si", 0.8333, 0.0, 0.159], ["Si", 0.6667, 0.1667, 0.159], ["Si", 0.8333, 0.5, 0.159], ["Si", 0.0, 0.8333, 0.159], ["Si", 0.0, 0.3333, 0.159], ["C", 1.0, 0.5, 0.1721], ["C", 0.1667, 0.8333, 0.1721], ["C", 0.0, 0.0, 0.1721], ["C", 0.1667, 0.3333, 0.1721], ["C", 0.3333, 0.6667, 0.1721], ["C", 0.3333, 0.1667, 0.1721], ["C", 0.5, 0.5, 0.1721], ["C", 0.6667, 0.8333, 0.1721], ["C", 0.5, 1.0, 0.1721], ["C", 0.6667, 0.3333, 0.1721], ["C", 0.8333, 0.6667, 0.1721], ["C", 0.8333, 0.1667, 0.1721], ["Si", 1.0, 0.5, 0.2119], ["Si", 0.1667, 0.8333, 0.2119], ["Si", 0.0, 0.0, 0.2119], ["Si", 0.1667, 0.3333, 0.2119], ["Si", 0.3333, 0.6667, 0.2119], ["Si", 0.3333, 0.1667, 0.2119], ["Si", 0.5, 0.5, 0.2119], ["Si", 0.6667, 0.8333, 0.2119], ["Si", 0.5, 1.0, 0.2119], ["Si", 0.6667, 0.3333, 0.2119], ["Si", 0.8333, 0.6667, 0.2119], ["Si", 0.8333, 0.1667, 0.2119], ["C", 0.1667, 0.6667, 0.2252], ["C", 0.3333, 0.0, 0.2252], ["C", 0.1667, 0.1667, 0.2252], ["C", 0.3333, 0.5, 0.2252], ["C", 0.5, 0.8333, 0.2252], ["C", 0.5, 0.3333, 0.2252], ["C", 0.6667, 0.6667, 0.2252], ["C", 0.8333, 0.0, 0.2252], ["C", 0.6667, 0.1667, 0.2252], ["C", 0.8333, 0.5, 0.2252], ["C", 0.0, 0.8333, 0.2252], ["C", 0.0, 0.3333, 0.2252], ["H", 0.1667, 0.6667, 0.2477], ["H", 0.3333, 0.0, 0.2477], ["H", 0.1667, 0.1667, 0.2477], ["H", 0.3333, 0.5, 0.2477], ["H", 0.5, 0.8333, 0.2477], ["H", 0.5, 0.3333, 0.2477], ["H", 0.6667, 0.6667, 0.2477], ["H", 0.8333, 0.0, 0.2477], ["H", 0.6667, 0.1667, 0.2477], ["H", 0.8333, 0.5, 0.2477], ["H", 0.0, 0.8333, 0.2477], ["H", 0.0, 0.3333, 0.2477], ["Al", 0.5094, 0.8236, 0.9556], ["Al", 0.6031, 0.7307, 0.7914], ["O", 0.2594, 0.5674, 0.8363], ["O", 0.4962, 0.478, 0.6111], ["O", 0.3128, 0.4054, 0.7211], ["O", 0.4215, 0.9829, 0.6939], ["O", 0.0869, 0.4267, 0.7837], ["O", 0.2409, 0.1056, 0.7101], ["O", 0.5018, 0.9769, 0.9654], ["O", 0.7486, 0.7604, 0.7698], ["Ge", 0.2347, 0.2585, 0.9438], ["Ge", 0.7515, 0.1541, 0.9288], ["O", 0.4383, 0.0216, 0.7992], ["Ge", 0.108, 0.1478, 0.88], ["O", 0.3902, 0.2259, 0.7589], ["O", 0.2273, 0.733, 0.7981], ["Ge", 0.777, 0.024, 0.8149], ["O", 0.3484, 0.662, 0.966], ["O", 0.6401, 0.3146, 0.6103], ["O", 0.8576, 0.3289, 0.9151], ["O", 0.1514, 0.9154, 0.7705], ["Al", 0.9245, 0.9897, 0.9332], ["O", 0.582, 0.3137, 0.8157], ["O", 0.1132, 0.8949, 0.8309], ["O", 0.4165, 0.9128, 0.7504], ["O", 0.0403, 0.3649, 0.6588], ["O", 0.3956, 0.5869, 0.8844], ["Ge", 0.3277, 0.0702, 0.6827], ["O", 0.8503, 0.0563, 0.6587], ["O", 0.9931, 0.0134, 0.9667], ["O", 0.3556, 0.5202, 0.6649], ["Ge", 0.1049, 0.269, 0.7852], ["O", 0.2546, 0.736, 0.6538], ["O", 0.9568, 0.1271, 0.8026], ["O", 0.9655, 0.8578, 0.9191], ["O", 0.134, 0.3155, 0.869], ["O", 0.8374, 0.6746, 0.6095], ["Al", 0.3317, 0.5581, 0.923], ["O", 0.1801, 0.3565, 0.6114], ["O", 0.79, 0.0187, 0.9189], ["O", 0.0909, 0.1442, 0.9187], ["Ge", 0.2043, 0.3753, 0.6482], ["O", 0.7196, 0.1331, 0.8302], ["O", 0.5849, 0.5568, 0.8025], ["O", 0.5963, 0.6036, 0.7057], ["O", 0.9853, 0.6413, 0.9162], ["Ge", 0.7229, 0.5751, 0.724], ["O", 0.3005, 0.1571, 0.8128], ["O", 0.2081, 0.221, 0.6566], ["Ge", 0.2731, 0.2393, 0.7353], ["O", 0.6615, 0.4747, 0.6524], ["O", 0.6816, 0.8459, 0.6106], ["O", 0.3143, 0.1768, 0.9637], ["Ge", 0.7215, 0.8874, 0.646], ["O", 0.963, 0.6527, 0.6582], ["O", 0.2807, 0.8949, 0.9049], ["O", 0.1554, 0.3281, 0.9666], ["O", 0.7428, 0.2431, 0.6652], ["Ge", 0.4475, 0.3647, 0.8132], ["Al", 0.4281, 0.8607, 0.7844], ["Al", 0.0791, 0.7726, 0.7997], ["O", 0.5251, 0.8875, 0.8723], ["O", 0.6883, 0.4885, 0.7568], ["Al", 0.1237, 0.8223, 0.9266], ["O", 0.4238, 0.4074, 0.8481], ["O", 0.4826, 0.9727, 0.6126], ["O", 0.9047, 0.7082, 0.8672], ["Ge", 0.6669, 0.3436, 0.6754], ["O", 0.1587, 0.8274, 0.6097], ["O", 0.7705, 0.8578, 0.8264], ["Ge", 0.352, 0.8372, 0.7181], ["O", 0.5829, 0.108, 0.9128], ["O", 0.6628, 0.3499, 0.9651], ["O", 0.3526, 0.6698, 0.6094], ["O", 0.8205, 0.6582, 0.9668], ["O", 0.3395, 0.1795, 0.6113], ["O", 0.8384, 0.1896, 0.6116], ["Ge", 0.8736, 0.2226, 0.6473], ["Al", 0.5646, 0.1467, 0.8248], ["O", 0.4841, 0.7451, 0.9228], ["Ge", 0.2426, 0.5683, 0.7997], ["Al", 0.3247, 0.0753, 0.7808], ["Ge", 0.7697, 0.6193, 0.7839], ["O", 0.1104, 0.1894, 0.7535], ["O", 0.6686, 0.8346, 0.9676], ["Ge", 0.8094, 0.6496, 0.6448], ["O", 0.6197, 0.909, 0.7936], ["O", 0.4386, 0.0623, 0.8553], ["Al", 0.1751, 0.081, 0.6332], ["O", 0.0186, 0.5262, 0.6119], ["O", 0.1585, 0.8344, 0.9626], ["Ge", 0.5569, 0.7617, 0.8887], ["O", 0.7308, 0.4296, 0.7066], ["O", 0.4772, 0.2357, 0.6658], ["O", 0.4152, 0.6764, 0.7831], ["O", 0.2875, 0.3818, 0.7988], ["Ge", 0.6681, 0.5077, 0.9517], ["O", 0.0238, 0.0096, 0.6115], ["O", 0.9621, 0.0073, 0.8625], ["O", 0.2079, 0.9748, 0.6565], ["Ge", 0.9205, 0.8408, 0.8426], ["Ge", 0.4154, 0.8133, 0.6336], ["Ge", 0.415, 0.5587, 0.7004], ["Ge", 0.4508, 0.9872, 0.889], ["Ge", 0.0981, 0.6827, 0.6338], ["O", 0.8937, 0.7375, 0.7209], ["Ge", 0.9966, 0.4902, 0.9288], ["O", 0.8913, 0.6978, 0.8137], ["O", 0.5486, 0.8421, 0.6582], ["O", 0.162, 0.7659, 0.7182], ["Ge", 0.0453, 0.7765, 0.7421], ["O", 0.7793, 0.7763, 0.6609], ["O", 0.9659, 0.6528, 0.7701], ["Al", 0.2707, 0.0537, 0.844], ["O", 0.1618, 0.5269, 0.9172], ["O", 0.3931, 0.7007, 0.7121], ["O", 0.2521, 0.1229, 0.8754], ["O", 0.6899, 0.5368, 0.9159], ["Al", 0.5066, 0.3352, 0.628], ["O", 0.8136, 0.1744, 0.9645], ["O", 0.5158, 0.5064, 0.9668], ["O", 0.9898, 0.497, 0.9654], ["Ge", 0.8346, 0.695, 0.9006], ["O", 0.3472, 0.4014, 0.923], ["O", 0.7172, 0.7652, 0.8871], ["Ge", 0.3003, 0.4595, 0.8575]]}, "structure_after_r2scan": {"lattice_angstrom": [[9.228, 5.328, 0.0], [-9.228, 5.328, 0.0], [0.0, 0.0, 47.524]], "sites_fractional": [["Si", 0.0049, 0.5047, 0.5771], ["Si", 0.1649, 0.8309, 0.5752], ["Si", 0.0052, 0.002, 0.5772], ["Si", 0.1714, 0.3385, 0.5771], ["Si", 0.3396, 0.6669, 0.5751], ["Si", 0.3361, 0.1685, 0.5756], ["Si", 0.5002, 0.4967, 0.5771], ["Si", 0.6722, 0.8364, 0.5762], ["Si", 0.498, 0.9946, 0.5777], ["Si", 0.6645, 0.329, 0.5768], ["Si", 0.8328, 0.666, 0.5753], ["Si", 0.8365, 0.171, 0.5773], ["C", 0.1709, 0.6675, 0.5629], ["C", 0.3338, 0.9995, 0.564], ["C", 0.1694, 0.1697, 0.5637], ["C", 0.3365, 0.5001, 0.563], ["C", 0.5045, 0.8346, 0.563], ["C", 0.5014, 0.3326, 0.5625], ["C", 0.6661, 0.6663, 0.5637], ["C", 0.8386, 0.0041, 0.5643], ["C", 0.666, 0.1629, 0.5643], ["C", 0.8342, 0.4983, 0.5641], ["C", 0.9997, 0.8334, 0.5629], ["C", 0.003, 0.3366, 0.5643], ["Si", 0.1671, 0.6664, 0.5235], ["Si", 0.3337, 0.0001, 0.5238], ["Si", 0.1671, 0.1674, 0.5239], ["Si", 0.3339, 0.4996, 0.5236], ["Si", 0.501, 0.8339, 0.5236], ["Si", 0.5, 0.3332, 0.5234], ["Si", 0.6659, 0.6662, 0.5238], ["Si", 0.8345, 0.001, 0.5241], ["Si", 0.6661, 0.1654, 0.5242], ["Si", 0.8333, 0.4992, 0.524], ["Si", 0.9998, 0.8336, 0.5235], ["Si", 0.0005, 0.334, 0.5241], ["C", 0.1667, 0.5, 0.5105], ["C", 0.3333, 0.8333, 0.5105], ["C", 0.1667, 1.0, 0.5105], ["C", 0.3333, 0.3333, 0.5105], ["C", 0.5, 0.6667, 0.5105], ["C", 0.5, 0.1667, 0.5105], ["C", 0.6667, 0.5, 0.5105], ["C", 0.8333, 0.8333, 0.5105], ["C", 0.6667, 1.0, 0.5105], ["C", 0.8333, 0.3333, 0.5105], ["C", 0.0, 0.6667, 0.5105], ["C", 0.0, 0.1667, 0.5105], ["Si", 0.1667, 0.5, 0.4707], ["Si", 0.3333, 0.8333, 0.4707], ["Si", 0.1667, 1.0, 0.4707], ["Si", 0.3333, 0.3333, 0.4707], ["Si", 0.5, 0.6667, 0.4707], ["Si", 0.5, 0.1667, 0.4707], ["Si", 0.6667, 0.5, 0.4707], ["Si", 0.8333, 0.8333, 0.4707], ["Si", 0.6667, 1.0, 0.4707], ["Si", 0.8333, 0.3333, 0.4707], ["Si", 0.0, 0.6667, 0.4707], ["Si", 0.0, 0.1667, 0.4707], ["C", 0.1667, 0.6667, 0.4574], ["C", 0.3333, 0.0, 0.4574], ["C", 0.1667, 0.1667, 0.4574], ["C", 0.3333, 0.5, 0.4574], ["C", 0.5, 0.8333, 0.4574], ["C", 0.5, 0.3333, 0.4574], ["C", 0.6667, 0.6667, 0.4574], ["C", 0.8333, 0.0, 0.4574], ["C", 0.6667, 0.1667, 0.4574], ["C", 0.8333, 0.5, 0.4574], ["C", 0.0, 0.8333, 0.4574], ["C", 0.0, 0.3333, 0.4574], ["Si", 0.1667, 0.6667, 0.4177], ["Si", 0.3333, 0.0, 0.4177], ["Si", 0.1667, 0.1667, 0.4177], ["Si", 0.3333, 0.5, 0.4177], ["Si", 0.5, 0.8333, 0.4177], ["Si", 0.5, 0.3333, 0.4177], ["Si", 0.6667, 0.6667, 0.4177], ["Si", 0.8333, 0.0, 0.4177], ["Si", 0.6667, 0.1667, 0.4177], ["Si", 0.8333, 0.5, 0.4177], ["Si", 0.0, 0.8333, 0.4177], ["Si", 0.0, 0.3333, 0.4177], ["C", 1.0, 0.5, 0.4046], ["C", 0.1667, 0.8333, 0.4046], ["C", 0.0, 0.0, 0.4046], ["C", 0.1667, 0.3333, 0.4046], ["C", 0.3333, 0.6667, 0.4046], ["C", 0.3333, 0.1667, 0.4046], ["C", 0.5, 0.5, 0.4046], ["C", 0.6667, 0.8333, 0.4046], ["C", 0.5, 1.0, 0.4046], ["C", 0.6667, 0.3333, 0.4046], ["C", 0.8333, 0.6667, 0.4046], ["C", 0.8333, 0.1667, 0.4046], ["Si", 1.0, 0.5, 0.3647], ["Si", 0.1667, 0.8333, 0.3647], ["Si", 0.0, 0.0, 0.3647], ["Si", 0.1667, 0.3333, 0.3647], ["Si", 0.3333, 0.6667, 0.3647], ["Si", 0.3333, 0.1667, 0.3647], ["Si", 0.5, 0.5, 0.3647], ["Si", 0.6667, 0.8333, 0.3647], ["Si", 0.5, 1.0, 0.3647], ["Si", 0.6667, 0.3333, 0.3647], ["Si", 0.8333, 0.6667, 0.3647], ["Si", 0.8333, 0.1667, 0.3647], ["C", 0.1667, 0.6667, 0.3514], ["C", 0.3333, 0.0, 0.3514], ["C", 0.1667, 0.1667, 0.3514], ["C", 0.3333, 0.5, 0.3514], ["C", 0.5, 0.8333, 0.3514], ["C", 0.5, 0.3333, 0.3514], ["C", 0.6667, 0.6667, 0.3514], ["C", 0.8333, 0.0, 0.3514], ["C", 0.6667, 0.1667, 0.3514], ["C", 0.8333, 0.5, 0.3514], ["C", 0.0, 0.8333, 0.3514], ["C", 0.0, 0.3333, 0.3514], ["H", 0.1667, 0.6667, 0.3289], ["H", 0.3333, 0.0, 0.3289], ["H", 0.1667, 0.1667, 0.3289], ["H", 0.3333, 0.5, 0.3289], ["H", 0.5, 0.8333, 0.3289], ["H", 0.5, 0.3333, 0.3289], ["H", 0.6667, 0.6667, 0.3289], ["H", 0.8333, 0.0, 0.3289], ["H", 0.6667, 0.1667, 0.3289], ["H", 0.8333, 0.5, 0.3289], ["H", 0.0, 0.8333, 0.3289], ["H", 0.0, 0.3333, 0.3289], ["Si", 0.9969, 0.4986, 0.9995], ["Si", 0.1643, 0.833, 0.9969], ["Si", 0.9963, 0.001, 0.0005], ["Si", 0.1609, 0.3297, 0.0013], ["Si", 0.3302, 0.6602, 0.0004], ["Si", 0.3282, 0.1675, 0.9993], ["Si", 0.5012, 0.5011, 0.0016], ["Si", 0.6699, 0.8335, 0.0018], ["Si", 0.497, 0.9973, 0.9996], ["Si", 0.6639, 0.3334, 0.0002], ["Si", 0.8327, 0.6669, 0.0013], ["Si", 0.8268, 0.1662, 0.9989], ["C", 0.1652, 0.6664, 0.0118], ["C", 0.3304, 0.0001, 0.0113], ["C", 0.164, 0.1655, 0.0138], ["C", 0.3309, 0.4961, 0.0134], ["C", 0.4973, 0.83, 0.0136], ["C", 0.4969, 0.3316, 0.0132], ["C", 0.6669, 0.6666, 0.0147], ["C", 0.832, 0.003, 0.0137], ["C", 0.6621, 0.166, 0.0126], ["C", 0.8319, 0.4989, 0.0135], ["C", 0.9999, 0.834, 0.0124], ["C", 0.9953, 0.3318, 0.0128], ["Si", 0.1664, 0.6671, 0.0523], ["Si", 0.3325, 0.9999, 0.0521], ["Si", 0.1664, 0.1663, 0.0532], ["Si", 0.3331, 0.4994, 0.0532], ["Si", 0.4993, 0.8326, 0.053], ["Si", 0.4992, 0.3325, 0.053], ["Si", 0.6668, 0.6667, 0.0537], ["Si", 0.8332, 0.0011, 0.0531], ["Si", 0.6658, 0.1666, 0.0527], ["Si", 0.8332, 0.4996, 0.053], ["Si", 0.0004, 0.8334, 0.0525], ["Si", 0.9986, 0.3327, 0.0528], ["C", 0.1667, 0.5, 0.0661], ["C", 0.3333, 0.8333, 0.0661], ["C", 0.1667, 1.0, 0.0661], ["C", 0.3333, 0.3333, 0.0661], ["C", 0.5, 0.6667, 0.0661], ["C", 0.5, 0.1667, 0.0661], ["C", 0.6667, 0.5, 0.0661], ["C", 0.8333, 0.8333, 0.0661], ["C", 0.6667, 1.0, 0.0661], ["C", 0.8333, 0.3333, 0.0661], ["C", 0.0, 0.6667, 0.0661], ["C", 0.0, 0.1667, 0.0661], ["Si", 0.1667, 0.5, 0.106], ["Si", 0.3333, 0.8333, 0.106], ["Si", 0.1667, 1.0, 0.106], ["Si", 0.3333, 0.3333, 0.106], ["Si", 0.5, 0.6667, 0.106], ["Si", 0.5, 0.1667, 0.106], ["Si", 0.6667, 0.5, 0.106], ["Si", 0.8333, 0.8333, 0.106], ["Si", 0.6667, 1.0, 0.106], ["Si", 0.8333, 0.3333, 0.106], ["Si", 0.0, 0.6667, 0.106], ["Si", 0.0, 0.1667, 0.106], ["C", 0.1667, 0.6667, 0.1192], ["C", 0.3333, 0.0, 0.1192], ["C", 0.1667, 0.1667, 0.1192], ["C", 0.3333, 0.5, 0.1192], ["C", 0.5, 0.8333, 0.1192], ["C", 0.5, 0.3333, 0.1192], ["C", 0.6667, 0.6667, 0.1192], ["C", 0.8333, 0.0, 0.1192], ["C", 0.6667, 0.1667, 0.1192], ["C", 0.8333, 0.5, 0.1192], ["C", 0.0, 0.8333, 0.1192], ["C", 0.0, 0.3333, 0.1192], ["Si", 0.1667, 0.6667, 0.159], ["Si", 0.3333, 0.0, 0.159], ["Si", 0.1667, 0.1667, 0.159], ["Si", 0.3333, 0.5, 0.159], ["Si", 0.5, 0.8333, 0.159], ["Si", 0.5, 0.3333, 0.159], ["Si", 0.6667, 0.6667, 0.159], ["Si", 0.8333, 0.0, 0.159], ["Si", 0.6667, 0.1667, 0.159], ["Si", 0.8333, 0.5, 0.159], ["Si", 0.0, 0.8333, 0.159], ["Si", 0.0, 0.3333, 0.159], ["C", 1.0, 0.5, 0.1721], ["C", 0.1667, 0.8333, 0.1721], ["C", 0.0, 0.0, 0.1721], ["C", 0.1667, 0.3333, 0.1721], ["C", 0.3333, 0.6667, 0.1721], ["C", 0.3333, 0.1667, 0.1721], ["C", 0.5, 0.5, 0.1721], ["C", 0.6667, 0.8333, 0.1721], ["C", 0.5, 1.0, 0.1721], ["C", 0.6667, 0.3333, 0.1721], ["C", 0.8333, 0.6667, 0.1721], ["C", 0.8333, 0.1667, 0.1721], ["Si", 1.0, 0.5, 0.2119], ["Si", 0.1667, 0.8333, 0.2119], ["Si", 0.0, 0.0, 0.2119], ["Si", 0.1667, 0.3333, 0.2119], ["Si", 0.3333, 0.6667, 0.2119], ["Si", 0.3333, 0.1667, 0.2119], ["Si", 0.5, 0.5, 0.2119], ["Si", 0.6667, 0.8333, 0.2119], ["Si", 0.5, 1.0, 0.2119], ["Si", 0.6667, 0.3333, 0.2119], ["Si", 0.8333, 0.6667, 0.2119], ["Si", 0.8333, 0.1667, 0.2119], ["C", 0.1667, 0.6667, 0.2252], ["C", 0.3333, 0.0, 0.2252], ["C", 0.1667, 0.1667, 0.2252], ["C", 0.3333, 0.5, 0.2252], ["C", 0.5, 0.8333, 0.2252], ["C", 0.5, 0.3333, 0.2252], ["C", 0.6667, 0.6667, 0.2252], ["C", 0.8333, 0.0, 0.2252], ["C", 0.6667, 0.1667, 0.2252], ["C", 0.8333, 0.5, 0.2252], ["C", 0.0, 0.8333, 0.2252], ["C", 0.0, 0.3333, 0.2252], ["H", 0.1667, 0.6667, 0.2477], ["H", 0.3333, 0.0, 0.2477], ["H", 0.1667, 0.1667, 0.2477], ["H", 0.3333, 0.5, 0.2477], ["H", 0.5, 0.8333, 0.2477], ["H", 0.5, 0.3333, 0.2477], ["H", 0.6667, 0.6667, 0.2477], ["H", 0.8333, 0.0, 0.2477], ["H", 0.6667, 0.1667, 0.2477], ["H", 0.8333, 0.5, 0.2477], ["H", 0.0, 0.8333, 0.2477], ["H", 0.0, 0.3333, 0.2477], ["Al", 0.5119, 0.8265, 0.9563], ["Al", 0.6463, 0.7562, 0.7956], ["O", 0.2779, 0.56, 0.8376], ["O", 0.4957, 0.475, 0.6111], ["O", 0.3291, 0.3968, 0.7211], ["O", 0.4171, 0.9707, 0.6932], ["O", 0.1396, 0.4523, 0.7827], ["O", 0.2377, 0.0933, 0.7095], ["O", 0.5009, 0.9771, 0.9656], ["O", 0.7679, 0.7615, 0.7703], ["Ge", 0.2368, 0.2576, 0.9446], ["Ge", 0.7583, 0.1553, 0.929], ["O", 0.471, 0.0293, 0.7977], ["Ge", 0.1149, 0.1449, 0.8809], ["O", 0.4014, 0.2062, 0.7566], ["O", 0.2201, 0.7311, 0.8037], ["Ge", 0.8159, 0.0501, 0.814], ["O", 0.3513, 0.6586, 0.9656], ["O", 0.6415, 0.3139, 0.6104], ["O", 0.8638, 0.3297, 0.9151], ["O", 0.1606, 0.9086, 0.7712], ["Al", 0.9282, 0.9882, 0.9337], ["O", 0.607, 0.3205, 0.8166], ["O", 0.1196, 0.9014, 0.8317], ["O", 0.4347, 0.9103, 0.7487], ["O", 0.0445, 0.3604, 0.659], ["O", 0.409, 0.5835, 0.8862], ["Ge", 0.3271, 0.0618, 0.6819], ["O", 0.8504, 0.053, 0.6588], ["O", 0.996, 0.0132, 0.9669], ["O", 0.3596, 0.5148, 0.6652], ["Ge", 0.1469, 0.2901, 0.7856], ["O", 0.2537, 0.7316, 0.6535], ["O", 0.0002, 0.1617, 0.8066], ["O", 0.972, 0.8582, 0.9194], ["O", 0.1468, 0.314, 0.8698], ["O", 0.836, 0.6717, 0.6095], ["Al", 0.336, 0.5623, 0.9271], ["O", 0.1788, 0.3521, 0.6113], ["O", 0.7979, 0.0216, 0.9187], ["O", 0.0959, 0.1418, 0.9191], ["Ge", 0.2079, 0.3718, 0.6478], ["O", 0.7372, 0.1364, 0.8308], ["O", 0.6102, 0.5684, 0.8057], ["O", 0.606, 0.604, 0.7063], ["O", 0.9901, 0.6416, 0.9164], ["Ge", 0.7265, 0.5668, 0.7247], ["O", 0.3256, 0.1534, 0.813], ["O", 0.2132, 0.2183, 0.6562], ["Ge", 0.2834, 0.2282, 0.735], ["O", 0.6592, 0.4705, 0.653], ["O", 0.6789, 0.8422, 0.6105], ["O", 0.3166, 0.1762, 0.9641], ["Ge", 0.721, 0.8852, 0.6458], ["O", 0.9608, 0.6482, 0.6579], ["O", 0.286, 0.8942, 0.9048], ["O", 0.1546, 0.3265, 0.9667], ["O", 0.7495, 0.2436, 0.6654], ["Ge", 0.4741, 0.3723, 0.8146], ["Al", 0.502, 0.9015, 0.7806], ["Al", 0.0826, 0.7725, 0.8015], ["O", 0.5299, 0.8836, 0.8724], ["O", 0.6888, 0.4841, 0.7579], ["Al", 0.1292, 0.8229, 0.927], ["O", 0.4366, 0.3983, 0.8497], ["O", 0.4807, 0.9701, 0.6126], ["O", 0.9071, 0.706, 0.8678], ["Ge", 0.6677, 0.3388, 0.6751], ["O", 0.1569, 0.8247, 0.6097], ["O", 0.7862, 0.871, 0.8254], ["Ge", 0.3575, 0.8271, 0.7174], ["O", 0.5897, 0.1069, 0.9125], ["O", 0.6631, 0.3477, 0.9651], ["O", 0.3529, 0.6658, 0.6095], ["O", 0.8209, 0.6573, 0.9667], ["O", 0.3401, 0.176, 0.6112], ["O", 0.8369, 0.1855, 0.6116], ["Ge", 0.8776, 0.2204, 0.647], ["Al", 0.5813, 0.1498, 0.8258], ["O", 0.4867, 0.7508, 0.9232], ["Ge", 0.2694, 0.6, 0.8028], ["Al", 0.3395, 0.0678, 0.781], ["Ge", 0.7801, 0.6161, 0.7846], ["O", 0.1286, 0.1909, 0.7551], ["O", 0.6702, 0.8352, 0.9676], ["Ge", 0.8069, 0.6455, 0.6447], ["O", 0.6853, 0.9491, 0.7871], ["O", 0.4502, 0.0627, 0.8553], ["Al", 0.1756, 0.0772, 0.6326], ["O", 0.0181, 0.5223, 0.612], ["O", 0.1621, 0.8328, 0.9628], ["Ge", 0.563, 0.7605, 0.89], ["O", 0.7241, 0.4169, 0.7074], ["O", 0.4783, 0.2274, 0.6658], ["O", 0.457, 0.7191, 0.7917], ["O", 0.3306, 0.3868, 0.7966], ["Ge", 0.6692, 0.5055, 0.9521], ["O", 0.0234, 0.0081, 0.6113], ["O", 0.9665, 0.0063, 0.8633], ["O", 0.205, 0.9689, 0.6561], ["Ge", 0.9296, 0.8417, 0.8438], ["Ge", 0.415, 0.8104, 0.6333], ["Ge", 0.4228, 0.5507, 0.7002], ["Ge", 0.4571, 0.9837, 0.8894], ["Ge", 0.097, 0.6794, 0.6335], ["O", 0.902, 0.7237, 0.7216], ["Ge", 0.0024, 0.4906, 0.9291], ["O", 0.8993, 0.7015, 0.815], ["O", 0.5476, 0.8392, 0.6581], ["O", 0.1681, 0.7473, 0.7211], ["Ge", 0.0518, 0.7663, 0.7436], ["O", 0.7766, 0.7719, 0.6607], ["O", 0.9695, 0.6452, 0.772], ["Al", 0.2819, 0.0546, 0.8446], ["O", 0.169, 0.5314, 0.9174], ["O", 0.3979, 0.6893, 0.7132], ["O", 0.2581, 0.1188, 0.876], ["O", 0.6939, 0.5339, 0.9162], ["Al", 0.5061, 0.3319, 0.6274], ["O", 0.8148, 0.173, 0.9646], ["O", 0.5176, 0.5066, 0.9668], ["O", 0.9911, 0.4964, 0.9654], ["Ge", 0.841, 0.6927, 0.9017], ["O", 0.3468, 0.4024, 0.924], ["O", 0.725, 0.7672, 0.8887], ["Ge", 0.3173, 0.4553, 0.8597]]}, "definitions": "The barrier for holes is the channel's valence edge less the insulator's, and that for electrons is the insulator's conduction edge less the channel's. By our own rule, the glass's valence edge passes over one filled level for every 20 anions, which in oxides usually puts it 0.2 to 0.7 eV under the highest, and with nitrogen can put it further. Its conduction edge passes over up to as many empty levels that are spread over fewer than ten atoms.", "run_times": ["r²SCAN and HSE06 on the channel's crystal (8 atoms): 8 s on 16 vCPUs (Intel Xeon).", "melt, quench and vibrations of the glass with PET-MAD, 6 runs (114 atoms): 1,152 to 2,386 s each on 4 vCPUs (AMD EPYC, Intel Xeon).", "r²SCAN relaxation of the glass in the DFT code, 6 runs (114 atoms): 178 to 1,010 s each on 16 vCPUs (Intel Xeon).", "levels of the glass in the DFT code, once with HSE06 and twice with dielectric-dependent PBE0, 6 runs (114 atoms): 486 to 1,150 s each on 16 vCPUs (AMD EPYC, Intel Xeon).", "melt and quench of the insulator on the channel with PET-MAD, 10 runs (294 atoms): 722 to 1,691 s each on 16 vCPUs (AMD EPYC, Intel Xeon).", "r²SCAN relaxation of the stack in the DFT code, 10 runs (390 atoms): 276 to 544 s each on 16 vCPUs (Intel Xeon)."]}